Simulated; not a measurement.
{"title": "CHF₃ breaking its C–F bond, on bare Cu(110)", "sort": "an etchant's dissociation", "process": "chemical etching, by neutral molecules or atoms in a vacuum, with no ions, light or solvent", "equation": "the surface + CHF₃(g) → CHF₂ (on 2 Cu) + F (on 2 Cu)", "notation": "A star marks an atom that is bound to the rest of the solid, a dot a dangling bond, and (g) one molecule or atom in the gas.", "surface": "bare Cu(110).", "molecules": ["CHF₃, trifluoromethane"], "series": [{"series": "A molecule breaks one of its bonds on a bare surface (the surface: bare Cu(110))", "what_changes": "the etchant", "here": "CHF₃"}, {"series": "A molecule breaks one of its bonds on a bare surface (the etchant: CHF₃)", "what_changes": "the surface and its site", "here": "bare Cu(110)"}], "method": {"slab": "The slab was cut from the bulk crystal, with 6 atomic layers. The lowest 2 are held at the bulk's places. For this record DFT relaxed all but the 24 held atoms of the slab's 72 (Cu₇₂), in a periodic cell of 10.07 by 10.68 Å at 90° (1.08 nm²) that is 25 Å high.", "dft": "Plane-wave PAW DFT, with a cutoff of 570 eV (around which the plane waves fade out), a 4×4 mesh of k-points shifted from Γ by 0.5 and 0.5 of a step, Gaussian smearing of 0.2 eV and a dipole correction. Each gas is one molecule in a box, at the same cutoff. Structures were converged on r²SCAN+rVV10's own forces, to 0.03 eV/Å unless a doubt says otherwise, by our optimiser, in which a learned potential only chooses the next point. Each energy is then a single point with a search for lower electronic states, magnetic ones included. The values in rev-vdW-DF2 and RPBE are such single points on r²SCAN+rVV10's structures, and not those methods' own minima or saddles. RPBE has no dispersion term, so can put a state that dispersion binds, as it does a large adsorbed molecule, far too high.", "search": "Paths were searched with the potential PET-MAD (PET-MAD-S 1.6, learned from r²SCAN without spin), with D3(BJ) added. From 8 choices of reacting atoms it relaxed 112 poses with the bonds half made, tried to climb from 22 of them to saddles, and drove the bonds from 10 other starts, and found 21 paths, repeats included. The choices were of these sorts: with only F drawn to Cu; with F drawn to Cu and C to Cu. 5 of the lowest paths were then tried in DFT. The record gives one that runs downhill from the gas if there is one, and otherwise the lowest, preferring those without side reactions. Each saddle has a negative curvature in DFT, and was followed down on both sides. A lower path, or another reaction altogether, may exist. Any barrier between the gas and the path's start wasn't searched for in DFT. Beside those counts, a second search from 40 new starts, with another learned potential, offered DFT two further paths. The path that is given came from it. The lowest product was sought from poses of the whole gas, and then by 393 relaxations in another learned potential, with the fragments set down at random sites or as in like cases' products. DFT relaxed 4 of the forms that those searches gave. The times that are listed leave out those searches' runs on the potentials.", "zero_point_terms": "They are harmonic, from the vibrations of 6 atoms at and around the reacting bonds, with all the others held.", "warnings": "The optimiser's points go through the program's interface for dynamics, which can warn of a trajectory's energy whenever the search jumps to an unrelated structure. A real change of electronic state at a given structure shows against its single point, and is then listed as a doubt."}, "known_errors": ["This sort of step hasn't been checked against measurements. Where 17 saddles from the same search were set against experiments, mostly for small molecules on silicon and metals, r²SCAN+rVV10's energy from the gas was off by 0.38 eV on average (70% of their mean size), and too low in 16. In a related check of 14 measured bonds of H, O, Cl and I atoms to metals, r²SCAN+rVV10 overbound by a mean 12% (28% in the four with a halogen), where RPBE erred by 5%.", "In a random 44 steps with a whole barrier, a harder search from another seed moved that by a mean 0.04 eV (3%), and lowered no highest saddle by over 0.05 eV, but in two it found only a barrier 0.3 or 0.5 eV (5 or 48%) higher. Of eight with a partial or stray path, it lowered one by 1.05 eV (75% of those barriers' mean). Of 11 with no barrier, it gave a saddle in one. ", "Energies are electronic ones, extrapolated to no smearing, with no zero-point, thermal or entropy terms and no spin–orbit coupling. They hold for this slab and coverage, and the slab's size wasn't varied for this case."], "reacting_bonds": {"mechanism_searched": "One C–F bond parts. The halves were drawn towards open atoms of the surface, but are free to end anywhere, or to part further.", "site_and_mechanism": "with only F drawn to Cu", "bonds_to_break": ["F75–C73"], "pairs_that_the_search_drew_together": ["Cu61–F75"]}, "outcome": "One saddle was found on the path.", "values": [{"quantity": "barrier", "definition": "The energy of the saddle less that of the adsorbed complex. The path itself starts 0.04 eV above the latter, and no barrier between those two was calculated.", "eV": {"r²SCAN+rVV10": 1.4, "rev-vdW-DF2": 1.39, "RPBE": 1.49}, "agreement": "The slab's 2 methods with dispersion span 0.01 eV, or 1% of r²SCAN+rVV10's value.", "zero_point_term_to_add_eV": {"r²SCAN+rVV10": -0.12}}, {"quantity": "saddle's energy from the gas", "definition": "The energy of the saddle less that of the reactants apart. It's negative where the saddle lies below the gas's level.", "eV": {"r²SCAN+rVV10": 1.13, "rev-vdW-DF2": 1.27, "RPBE": 1.72}, "agreement": "The slab's 2 methods with dispersion agree on the sign, and span 0.14 eV, or 12% of r²SCAN+rVV10's value. RPBE, without dispersion, has the same sign as r²SCAN+rVV10.", "zero_point_term_to_add_eV": {"r²SCAN+rVV10": -0.11}}, {"quantity": "reverse barrier", "definition": "The energy of the saddle less that of the path's end.", "eV": {"r²SCAN+rVV10": 1.8, "rev-vdW-DF2": 1.53, "RPBE": 1.36}, "agreement": "The slab's 2 methods with dispersion span 0.27 eV, or 15% of r²SCAN+rVV10's value.", "zero_point_term_to_add_eV": {"r²SCAN+rVV10": -0.03}}, {"quantity": "largest rise", "definition": "Each method's own largest rise from one state to a later one, between the reactants and the products, among the states that it calculated. In r²SCAN+rVV10 it's from the adsorbed complex to the saddle.", "eV": {"r²SCAN+rVV10": 1.4, "rev-vdW-DF2": 1.39, "RPBE": 1.72}, "agreement": "The slab's 2 methods with dispersion span 0.01 eV, or 1% of r²SCAN+rVV10's value.", "zero_point_term_to_add_eV": {"r²SCAN+rVV10": -0.12}}, {"quantity": "adsorption energy", "definition": "The energy of the adsorbed complex less that of the reactants apart. It's negative where the gas binds, before it reacts. Only places near the reacting sites were searched.", "eV": {"r²SCAN+rVV10": -0.27, "rev-vdW-DF2": -0.13, "RPBE": 0.23}, "agreement": "The slab's 2 methods with dispersion agree on the sign, and span 0.14 eV, or 52% of r²SCAN+rVV10's value. RPBE, without dispersion, has the opposite sign to r²SCAN+rVV10.", "zero_point_term_to_add_eV": {"r²SCAN+rVV10": 0.01}}, {"quantity": "reaction energy", "definition": "The energy of the path's end less that of the reactants apart. It's negative where the step releases energy. The product is the minimum in which this path ends, and may not be the lowest.", "eV": {"r²SCAN+rVV10": -0.67, "rev-vdW-DF2": -0.26, "RPBE": 0.37}, "agreement": "The slab's 2 methods with dispersion agree on the sign, and span 0.41 eV, or 61% of r²SCAN+rVV10's value. RPBE, without dispersion, has the opposite sign to r²SCAN+rVV10.", "zero_point_term_to_add_eV": {"r²SCAN+rVV10": -0.08}}], "rate_constants": {"about": "log₁₀ of rates in s⁻¹ over one saddle at one site, by harmonic transition-state theory. Each takes its method's energies, and r²SCAN+rVV10's quantum vibrations of the atoms that the zero-point terms cover, with those under 50 cm⁻¹ raised to that. The spread is that of the methods with dispersion. It isn't the whole error, since tunnelling, other paths, anharmonic motion and the other atoms' entropy are left out. None is given where a barrier is too low for the theory, or from a molecule that the method binds by under 3kT. They haven't been checked against measurements, and aren't rates of growth or etching.", "tables": [{"of": "From the gas over the saddle. It's for a free site and an ideal gas at 1 Torr, and holds while adsorbed molecules mostly desorb again. None is given where they would mostly fill the site.", "rates": [{"celsius": 25, "log10_per_second": {"r²SCAN+rVV10": -15.4, "rev-vdW-DF2": -17.7, "RPBE": -25.4}, "spread_in_decades": 2.3}, {"celsius": 250, "log10_per_second": {"r²SCAN+rVV10": -7.2, "rev-vdW-DF2": -8.6, "RPBE": -12.9}, "spread_in_decades": 1.4}, {"celsius": 600, "log10_per_second": {"r²SCAN+rVV10": -2.6, "rev-vdW-DF2": -3.4, "RPBE": -6.0}, "spread_in_decades": 0.8}]}, {"of": "From the adsorbed complex over the saddle. The molecule can desorb instead, so this doesn't rank gases by how readily they react.", "rates": [{"celsius": 25, "log10_per_second": {"r²SCAN+rVV10": -9.3, "rev-vdW-DF2": -9.1, "RPBE": null}, "spread_in_decades": 0.2}, {"celsius": 250, "log10_per_second": {"r²SCAN+rVV10": 0.4, "rev-vdW-DF2": null, "RPBE": null}}, {"celsius": 600, "log10_per_second": {"r²SCAN+rVV10": 5.7, "rev-vdW-DF2": null, "RPBE": null}}]}, {"of": "Backwards from the path's end over the saddle.", "rates": [{"celsius": 25, "log10_per_second": {"r²SCAN+rVV10": -16.6, "rev-vdW-DF2": -12.0, "RPBE": -9.1}, "spread_in_decades": 4.6}, {"celsius": 250, "log10_per_second": {"r²SCAN+rVV10": -3.5, "rev-vdW-DF2": -0.9, "RPBE": 0.8}, "spread_in_decades": 2.6}, {"celsius": 600, "log10_per_second": {"r²SCAN+rVV10": 3.5, "rev-vdW-DF2": 5.1, "RPBE": 6.1}, "spread_in_decades": 1.6}]}]}, "notes": ["A separate search over sites and conformers found no product of this equation alone that lies more than 0.05 eV below this path's."], "states": {"about": "All of these are r²SCAN+rVV10's, unless a key names another method. An atom's number is its place in the cell, and a bonded neighbour is any atom within about 1.3 times the sum of the covalent radii, which at a saddle can be a mere contact. Energies count from the surface before the step, with any arriving gas far away. An imaginary wavenumber is from DFT's curvature along a direction that the optimiser's model gave, so its size is a lower limit. Stiff vibrations are the harmonic ones above 1300 cm⁻¹, of the atoms around the reacting bonds alone. Atoms' moments are Hirshfeld's. Where a molecule has no bound empty level, its LUMO is a state of its box. A d band's centre is taken from 10 eV below the Fermi level to 5 eV above. The dipole is the whole cell's, and is positive where its positive end is on top.", "in_order": [{"state": "the surface before the step", "is": "a minimum", "bonded_neighbours_Å": {"Cu61": "Cu41 2.45, Cu49 2.46, Cu50 2.46, Cu52 2.46, Cu53 2.46, Cu70 2.52, Cu64 2.52"}, "bader_charges_e": {"Cu61": -0.01}, "work_function_eV": 4.54, "d_band_centres_from_the_fermi_level_eV": {"Cu61": -2.46}, "dipole_e_Å": -0.02}, {"state": "the arriving gas", "is": "a molecule of CHF₃", "lengths_Å": {"F75–C73": 1.34}, "stiff_vibrations_per_cm": [1378, 1383, 3103], "bonded_neighbours_Å": {"C73": "H74 1.09, F76 1.34, F75 1.34, F77 1.34", "F75": "C73 1.34"}, "bader_charges_e": {"C73": 1.93, "F75": -0.67}, "homo_lumo_gap_eV": {"r²SCAN+rVV10": 9.86}}, {"state": "the adsorbed complex", "is": "a minimum off the path, the lowest that was found with the gas whole, which may lie at another site", "energy_eV": -0.27, "lengths_Å": {"F75–C73": 1.35, "F75–Cu62": 2.7, "F76–Cu71": 2.72}, "stiff_vibrations_per_cm": [1374, 1377, 3058], "bonded_neighbours_Å": {"Cu62": "Cu42 2.44, Cu53 2.45, Cu50 2.46, Cu54 2.46, Cu51 2.47, Cu65 2.51, Cu71 2.54", "Cu71": "Cu39 2.45, Cu59 2.45, Cu50 2.46, Cu60 2.46, Cu51 2.47, Cu68 2.51, Cu62 2.54", "C73": "H74 1.09, F77 1.33, F76 1.35, F75 1.35", "F75": "C73 1.35", "F76": "C73 1.35"}, "bader_charges_e": {"Cu62": 0.05, "Cu71": 0.05, "C73": 1.89, "F75": -0.69, "F76": -0.69, "sum over the atoms from the gas": -0.06}, "work_function_eV": 4.59, "dipole_e_Å": -0.05}, {"state": "the path's start", "is": "a minimum", "energy_eV": -0.23, "lengths_Å": {"F75–C73": 1.33, "Cu61–F75": 3.48}}, {"state": "the saddle", "is": "a saddle", "energy_eV": 1.13, "lengths_Å": {"F75–C73": 2.03, "Cu61–F75": 2.03}, "imaginary_wavenumber_per_cm": 348, "stiff_vibrations_per_cm": [1359, 3197], "bonded_neighbours_Å": {"Cu61": "F75 2.03, Cu50 2.47, Cu49 2.48, Cu41 2.48, Cu70 2.51, Cu53 2.51, Cu52 2.53, Cu64 2.56", "C73": "H74 1.08, F77 1.31, F76 1.31", "F75": "Cu61 2.03, Cu64 2.03"}, "bader_charges_e": {"Cu61": 0.22, "C73": 1.48, "F75": -0.68, "sum over the atoms from the gas": -0.43}, "moments_muB": {"cell": 0.54, "Cu61": -0.01, "C73": 0.37, "F75": 0.02}, "work_function_eV": 3.86, "dipole_e_Å": 0.37, "other_bonds_since_the_reactants": "Cu64–F75 formed"}, {"state": "the path's end", "is": "a minimum", "energy_eV": -0.67, "lengths_Å": {"F75–C73": 3.29, "Cu61–F75": 1.93}, "stiff_vibrations_per_cm": [1312, 3053], "bonded_neighbours_Å": {"Cu61": "F75 1.93, Cu50 2.47, Cu49 2.48, Cu41 2.49, Cu70 2.50, Cu53 2.53, Cu52 2.55, Cu64 2.58", "C73": "H74 1.09, F76 1.36, F77 1.46, Cu63 1.95", "F75": "Cu61 1.93, Cu64 1.94"}, "bader_charges_e": {"Cu61": 0.28, "C73": 0.85, "F75": -0.72, "sum over the atoms from the gas": -1.12}, "work_function_eV": 5.07, "dipole_e_Å": -0.38, "other_bonds_since_the_reactants": "Cu63–C73, Cu64–F75 and Cu66–F77 formed"}]}, "structures": {"about": "Positions in Å of the reacting groups and the atoms that hold them, with the vacuum along +z. The minima and saddles are r²SCAN+rVV10's. The slab is periodic in its plane, so two bonded atoms may be printed a cell apart.", "the path's start": "Cu41 7.55 0.00 9.76; Cu49 6.29 -1.78 11.08; Cu50 6.29 1.78 11.08; Cu52 8.81 -1.78 11.08; Cu53 8.81 1.78 11.08; Cu61 7.55 0.00 12.21; Cu63 7.55 -3.56 12.21; Cu64 10.07 0.00 12.21; Cu66 10.07 -3.56 12.21; Cu70 5.03 0.00 12.22; C73 8.81 -2.57 15.54; H74 8.81 -2.68 16.62; F75 8.81 -1.28 15.20; F76 7.72 -3.15 15.01; F77 9.90 -3.15 15.01", "the saddle": "Cu41 7.55 0.00 9.79; Cu49 6.30 -1.77 11.08; Cu50 6.29 1.78 11.08; Cu52 8.81 -1.79 11.04; Cu53 8.81 1.78 11.05; Cu61 7.53 0.01 12.28; Cu63 7.55 -3.56 12.20; Cu64 10.09 0.01 12.28; Cu66 10.07 -3.56 12.20; Cu70 5.02 0.00 12.21; C73 8.82 -1.38 15.39; H74 8.80 -0.73 16.25; F75 8.81 -0.07 13.84; F76 7.74 -2.08 15.14; F77 9.92 -2.04 15.15", "the path's end": "Cu41 7.55 0.00 9.79; Cu49 6.30 -1.77 11.06; Cu50 6.30 1.77 11.07; Cu52 8.81 -1.78 11.01; Cu53 8.81 1.78 11.04; Cu61 7.52 0.01 12.29; Cu63 7.55 -3.55 12.27; Cu64 10.10 0.00 12.30; Cu66 10.09 -3.56 12.24; Cu70 5.02 0.00 12.19; C73 8.07 -3.36 14.14; H74 7.89 -2.39 14.61; F75 8.79 -0.17 13.73; F76 7.55 -4.33 14.93; F77 9.51 -3.53 14.28"}, "run_times": ["search for the step's paths with the learned potential PET-MAD and D3(BJ) (77 atoms): 2,270 s on 16 vCPUs (AMD EPYC).", "starts for a second search with the learned potential PET-MAD and D3(BJ) (77 atoms): 227 s on 8 vCPUs (Intel Xeon).", "searches for saddles and their ends with a learned potential, and not DFT (77 atoms): 54 s on one shared H100.", "single points on a second search's paths with the learned potential PET-MAD and D3(BJ) (77 atoms): 57 s on 4 vCPUs (AMD EPYC).", "r²SCAN+rVV10 relaxation, with the learned potential PET-MAD choosing the steps, 6 runs (72 to 77 atoms): 205 to 1,119 s each on 16 vCPUs (AMD EPYC, AMD EPYC 9755, Intel Xeon, Intel Xeon 6975P-C).", "r²SCAN+rVV10 single point, with a search for lower electronic states, 9 runs (72 to 77 atoms): 826 to 1,539 s each on 16 vCPUs (AMD EPYC, AMD EPYC 9755, Intel Xeon, Intel Xeon 6975P-C).", "r²SCAN+rVV10 relaxation of a molecule in the DFT code, with the learned potential PET-MAD choosing the steps (5 atoms): 20 s on 8 vCPUs (AMD EPYC).", "r²SCAN+rVV10 single point of a molecule in the DFT code, with a search for lower electronic states (5 atoms): 22 s on 8 vCPUs (AMD EPYC).", "r²SCAN+rVV10 search for saddles and their ends in the DFT code, with the learned potential PET-MAD choosing the steps (77 atoms): 21,569 s on 16 vCPUs (Intel Xeon).", "r²SCAN+rVV10 search for saddles and their ends in the DFT code, with the learned potential PET-MAD choosing the steps (77 atoms): 10,504 s on 32 vCPUs (Intel Xeon).", "r²SCAN+rVV10 single point, with a search for lower electronic states, 3 runs (77 atoms): 502 to 648 s each on 32 vCPUs (AMD EPYC, Intel Xeon).", "rev-vdW-DF2 single point of a molecule in the DFT code, with a search for lower electronic states (5 atoms): 11 s on 8 vCPUs (AMD EPYC).", "RPBE single point of a molecule in the DFT code, with a search for lower electronic states (5 atoms): 7 s on 8 vCPUs (AMD EPYC).", "rev-vdW-DF2 single point, with a search for lower electronic states (72 atoms): 742 s on 16 vCPUs (Intel Xeon).", "RPBE single point, with a search for lower electronic states (72 atoms): 437 s on 16 vCPUs (AMD EPYC).", "rev-vdW-DF2 single points on 3 structures in the DFT code, with a search for lower electronic states (77 atoms): 834 s on 32 vCPUs (AMD EPYC).", "RPBE single points on 3 structures in the DFT code, with a search for lower electronic states (77 atoms): 899 s on 32 vCPUs (AMD EPYC).", "r²SCAN+rVV10 force constants by finite differences in the DFT code, 3 runs (72 to 77 atoms): 219 to 3,888 s each on 16 vCPUs (AMD EPYC, Intel Xeon 6975P-C).", "r²SCAN+rVV10 force constants by finite differences in the DFT code (5 atoms): 59 s on 8 vCPUs (AMD EPYC).", "r²SCAN+rVV10 force constants by finite differences in the DFT code (77 atoms): 5,083 s on 32 vCPUs (Intel Xeon)."]}